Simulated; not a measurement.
{"formula": "LiTlPaTe3", "space_group": "P2_1/m", "property": "effective masses", "method": {"name": "r²SCAN+rVV10 without spin–orbit coupling or phonons, as the bare bands' conductivity masses, averaged over each edge's carriers at 300 K", "program": "The DFT code and BoltzTraP2 26.3.1"}, "notes": ["A carrier's mass is the harmonic mean over directions.", "The distance to the next band is the least at one k-point, among the states within 0.1 eV of the edge.", "The masses are averaged over magnetic domains.", "The moments are held in their order, which a real crystal may have lost at 300 K. Another order, even of nearly the same energy, can halve or double a heavy mass.", "Values are capped at 50 mₑ. A heavier mass is only rough, and the interpolation's noise can make it far too light.", "In reality an actinide's 5f bands are much changed by spin–orbit coupling and by correlation, which are left out, so the figures for any edge that is made of them are only a rough guide.", "The remaining notes are on the crystal's structure and ground state.", "Few compounds of Pa have been made, so a missing competing phase is likelier than usual.", "A partly filled 5f shell has several states in r²SCAN, and a calculation can end in one that is up to 0.1 eV per atom above the lowest, with another gap and another ranking of the magnetic orders.", "With moments on an open 5f shell, the gap in r²SCAN+rVV10 was typically one to two thirds of HSE06's in our tests, both without spin–orbit coupling, which may narrow them.", "With spin–orbit coupling a gap in r²SCAN+rVV10 is usually too narrow, so it needn't be nearer the real one than the gap without.", "r²SCAN+rVV10 can choose the wrong magnetic order, or give one to a crystal that really has none."], "caution": "Some of these results are doubtful; see the notes after them.", "values": {"electron_mass_mₑ": 7.4, "electron_masses_by_direction_mₑ": {"along b": 4.8, "along a": 5.8, "normal to the ab plane": 40}, "electron_density_of_states_mass_mₑ": 5.1, "effective_density_of_conduction_states_at_300_K_per_cm3": 2.9e+20, "distance_to_the_next_conduction_band_of_its_spin_eV": 0.03, "hole_mass_mₑ": "over 50", "hole_masses_by_direction_mₑ": {"along b": "over 50", "at 6° from the normal to the bc plane": "over 50", "at 6° from c": "over 50"}, "hole_density_of_states_mass_mₑ": 20, "effective_density_of_valence_states_at_300_K_per_cm3": 2.2e+21, "distance_to_the_next_valence_band_of_its_spin_eV": 0.04}, "structure": {"cell": {"a": 9.382, "b": 4.5, "c": 9.895, "beta": 103.91}, "sites": [["Li", "2e", 0.0805, 0.25, 0.0902], ["Tl", "2e", 0.1916, 0.25, 0.7492], ["Pa", "2e", 0.6771, 0.25, 0.6607], ["Te", "2e", 0.1122, 0.25, 0.3771], ["Te", "2e", 0.5538, 0.25, 0.3341], ["Te", "2e", 0.778, 0.25, 0.9732]], "relaxed_in": "r²SCAN+rVV10", "starting_structure": "a calculated one from the Alexandria database"}, "ground_state": {"method": "r²SCAN+rVV10", "program": "dft", "energy_above_hull_meV_per_atom": 30, "magnetic_order": "antiferromagnetic"}, "notes_on_the_results": {"notes": ["Holes: 350 mₑ along b, 400 at 6° from the normal to the bc plane and 950 at 6° from c, with a harmonic mean of 470. Their density-of-states mass, with all bands and valleys, is 19.7 mₑ. At the edge's own wavevector, the next band of its spin lies 0.04 eV lower. Among the states within 0.1 eV of the edge, that vertical distance is no smaller.", "HSE06 puts a band edge in another valley, so the masses may differ from these.", "The gap of these bands, 0.69 eV, is well under HSE06's, 1.95, so their edges may be other states than the real ones, or have other shapes.", "The magnetic cell is twice as large as the crystal's primitive cell. That folds the bands, so the next band can be the same one, brought from another wavevector.", "The remaining notes are on the crystal's structure and ground state.", "The ground state's moments on protactinium are the spins alone, without the orbital moments that spin–orbit coupling brings. The real moments on protactinium, and their order, may be quite different, or they may vanish.", "The ground state's band edges weren't searched for again with spin–orbit coupling, so its gap with that may be too wide."], "on_the_method": {"known_error": "We have no test on magnets or on bands as narrow as its electrons' and holes', whose masses depend strongly on the functional, and whose real carriers often hop as small polarons."}}, "run_times": {"this_property": ["r²SCAN+rVV10 single point with band energies, 4 runs (24 atoms, 48 k-points, spin-polarised): from 2.4 min (bands at 37 k-points) to 6.7 min (bands at 320 k-points) on 16 vCPUs (Intel Xeon), summing to 20 min.", "BoltzTraP2, band interpolation and Boltzmann transport (24 atoms, 20 bands, 267 irreducible k-points): 4 s on 4 vCPUs (AMD EPYC).", "Together these used 5.4 vCPU-hours."]}}